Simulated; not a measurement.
{"formula": "Ta2WGe6", "space_group": "C222", "property": "Bader charges", "method": {"name": "r²SCAN, with Bader's analysis of the density", "program": "our DFT code", "known_error": "In our tests on over 100 crystals, our DFT code's and VASP's mean charges of an element differed by 0.01 e in the median, and by about 0.3 e at most, in perchlorates, where our DFT code's match a calculation with all the electrons."}, "notes": ["Sites are numbered by element in the order of the structure's list, and are given only where an element's atoms differ by 0.05 e or more.", "A Bader charge is not an oxidation state: in a salt it's usually smaller, and in an alloy it also counts how the atoms share the space.", "Our own script averages the atoms' charges, and gives any maximum of the density on a bond between two like atoms of a non-metal or metalloid to those atoms.", "Electrons between the atoms, as in an electride, count as an atom's unless the density has a maximum there.", "The values leave out spin–orbit coupling."], "values": {"mean_charges_e": {"Ta": 1.04, "W": 0.4, "Ge": -0.41}, "charges_of_unlike_sites_e": {"Ge1": -0.37, "Ge2": -0.43}, "mean_basin_volumes_Å3": {"Ta": 14.5, "W": 16.4, "Ge": 16.0}}, "structure": {"cell": {"a": 4.914, "b": 8.587, "c": 6.702}, "sites": [["Ta", "4k", 0.25, 0.25, 0.6645], ["W", "2a", 0, 0, 0], ["Ge", "4g", 0, 0.3346, 0], ["Ge", "8l", 0.2463, 0.4195, 0.3311]], "relaxed_in": "r²SCAN", "starting_structure": "a calculated one from the Alexandria database"}, "ground_state": {"method": "r²SCAN", "program": "our DFT code", "energy_above_hull_meV_per_atom": 90, "magnetic_order": "none"}, "run_times": {"this_property": ["Our DFT code, r²SCAN single point with Bader charges (9 atoms, 600 k-points): 54 s on 4 vCPUs (AMD EPYC)."]}}